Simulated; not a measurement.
{"formula": "BaNiP2O7", "space_group": "P-1", "property": "infrared spectrum", "method": {"name": "r²SCAN+U (U = 2.4 eV on Ni), from the harmonic vibrations at Γ and the Born charges, with those charges from Berry phases, and with the electronic permittivity in HSE06", "program": "dft", "known_error": "In our tests of r²SCAN on 200 measured infrared and Raman lines of 41 crystals, half of the frequencies were within 1.6% and nine in ten within 7%, soft ones worst, but no intensity was compared with a measurement; none of those tests was on a magnet."}, "notes": ["In our tests HSE06's electronic permittivity was 5% below the measured one in MnO, and 7 to 25% below PBEsol+U's in four oxides.", "By symmetry, the optical modes are 33Ag, seen in Raman spectra alone; and 30Au, seen in infrared spectra alone.", "Only a few kinds of bond are examined in naming a mode's motion, so it may also stretch others.", "The lines are at their harmonic, transverse frequencies. Stability away from Γ wasn't calculated. Intensities are areas, averaged over directions and for a mole of the formula as it's written. A relative one has the largest as 100, and is null where symmetry forbids the line. Only the main shares of the kinetic energy are given.", "The remaining notes are on the crystal's structure and ground state.", "In our tests on oxides of divalent Mn or Ni, the gap in r²SCAN with a U was mostly too narrow, by up to 1.8 eV.", "r²SCAN+U can choose the wrong magnetic order, or give one to a crystal that really has none."], "values": {"infrared_active_lines": 30, "strongest_line_cm-1": 1066, "its_intensity_km_per_mol": 1312, "total_intensity_km_per_mol": 6879, "highest_polar_longitudinal_frequency_cm-1": 1259, "lines": [{"frequency_cm-1": 68, "symmetry": "Ag", "relative_intensity": null, "raman_active": true, "kinetic_energy": "Ba 67%, O 16%"}, {"frequency_cm-1": 75, "symmetry": "Ag", "relative_intensity": null, "raman_active": true, "kinetic_energy": "Ba 63%, O 18%"}, {"frequency_cm-1": 76, "symmetry": "Au", "relative_intensity": 3, "raman_active": false, "kinetic_energy": "Ba 44%, O 33%"}, {"frequency_cm-1": 97, "symmetry": "Au", "relative_intensity": 4, "raman_active": false, "kinetic_energy": "Ba 55%, O 23%"}, {"frequency_cm-1": 104, "symmetry": "Ag", "relative_intensity": null, "raman_active": true, "kinetic_energy": "Ba 73%, O 18%"}, {"frequency_cm-1": 114, "symmetry": "Ag", "relative_intensity": null, "raman_active": true, "kinetic_energy": "O 40%, Ba 27%, Ni 18%"}, {"frequency_cm-1": 121, "symmetry": "Ag", "relative_intensity": null, "raman_active": true, "kinetic_energy": "Ba 40%, O 33%"}, {"frequency_cm-1": 134, "symmetry": "Au", "relative_intensity": 5, "raman_active": false, "kinetic_energy": "O 40%, Ba 35%, Ni 20%"}, {"frequency_cm-1": 140, "symmetry": "Ag", "relative_intensity": null, "raman_active": true, "kinetic_energy": "O 62%, Ni 24%"}, {"frequency_cm-1": 143, "symmetry": "Au", "relative_intensity": 3, "raman_active": false, "kinetic_energy": "O 62%, P 18%, Ba 17%", "motion": "turns P₂O₇ groups"}, {"frequency_cm-1": 148, "symmetry": "Ag", "relative_intensity": null, "raman_active": true, "kinetic_energy": "O 48%, Ni 28%"}, {"frequency_cm-1": 152, "symmetry": "Au", "relative_intensity": 7, "raman_active": false, "kinetic_energy": "O 51%, Ba 29%"}, {"frequency_cm-1": 164, "symmetry": "Ag", "relative_intensity": null, "raman_active": true, "kinetic_energy": "O 81%, P 16%"}, {"frequency_cm-1": 169, "symmetry": "Au", "relative_intensity": 3, "raman_active": false, "kinetic_energy": "O 80%", "motion": "bends P₂O₇ groups"}, {"frequency_cm-1": 180, "symmetry": "Ag", "relative_intensity": null, "raman_active": true, "kinetic_energy": "O 73%, P 23%", "motion": "turns P₂O₇ groups"}, {"frequency_cm-1": 186, "symmetry": "Ag", "relative_intensity": null, "raman_active": true, "kinetic_energy": "O 53%, P 22%, Ni 20%"}, {"frequency_cm-1": 203, "symmetry": "Au", "relative_intensity": 3, "raman_active": false, "kinetic_energy": "O 69%, P 15%", "motion": "turns P₂O₇ groups"}, {"frequency_cm-1": 210, "symmetry": "Ag", "relative_intensity": null, "raman_active": true, "kinetic_energy": "O 55%, Ni 41%"}, {"frequency_cm-1": 211, "symmetry": "Au", "relative_intensity": 12, "raman_active": false, "kinetic_energy": "O 50%, Ni 40%"}, {"frequency_cm-1": 218, "symmetry": "Ag", "relative_intensity": null, "raman_active": true, "kinetic_energy": "O 77%, Ni 19%"}, {"frequency_cm-1": 221, "symmetry": "Au", "relative_intensity": 3, "raman_active": false, "kinetic_energy": "O 80%", "motion": "bends P₂O₇ groups"}, {"frequency_cm-1": 251, "symmetry": "Ag", "relative_intensity": null, "raman_active": true, "kinetic_energy": "O 57%, Ni 30%"}, {"frequency_cm-1": 256, "symmetry": "Au", "relative_intensity": 5, "raman_active": false, "kinetic_energy": "O 51%, Ni 34%"}, {"frequency_cm-1": 285, "symmetry": "Au", "relative_intensity": 3, "raman_active": false, "kinetic_energy": "O 81%", "motion": "bends P₂O₇ groups"}, {"frequency_cm-1": 286, "symmetry": "Ag", "relative_intensity": null, "raman_active": true, "kinetic_energy": "O 62%, Ni 28%", "motion": "bends P₂O₇ groups"}, {"frequency_cm-1": 301, "symmetry": "Au", "relative_intensity": 18, "raman_active": false, "kinetic_energy": "O 54%, Ni 40%"}, {"frequency_cm-1": 306, "symmetry": "Ag", "relative_intensity": null, "raman_active": true, "kinetic_energy": "O 59%, Ni 35%"}, {"frequency_cm-1": 337, "symmetry": "Ag", "relative_intensity": null, "raman_active": true, "kinetic_energy": "O 87%", "motion": "bends P₂O₇ groups"}, {"frequency_cm-1": 352, "symmetry": "Au", "relative_intensity": 2, "raman_active": false, "kinetic_energy": "O 87%", "motion": "bends P₂O₇ groups"}, {"frequency_cm-1": 352, "symmetry": "Ag", "relative_intensity": null, "raman_active": true, "kinetic_energy": "O 86%", "motion": "bends P₂O₇ groups"}, {"frequency_cm-1": 358, "symmetry": "Au", "relative_intensity": 0, "raman_active": false, "kinetic_energy": "O 80%, P 16%", "motion": "bends P₂O₇ groups"}, {"frequency_cm-1": 379, "symmetry": "Au", "relative_intensity": 0, "raman_active": false, "kinetic_energy": "O 82%", "motion": "bends P₂O₇ groups"}, {"frequency_cm-1": 383, "symmetry": "Ag", "relative_intensity": null, "raman_active": true, "kinetic_energy": "O 82%, P 17%", "motion": "bends P₂O₇ groups"}, {"frequency_cm-1": 466, "symmetry": "Au", "relative_intensity": 2, "raman_active": false, "kinetic_energy": "O 93%", "motion": "bends P₂O₇ groups"}, {"frequency_cm-1": 467, "symmetry": "Ag", "relative_intensity": null, "raman_active": true, "kinetic_energy": "O 92%", "motion": "bends P₂O₇ groups"}, {"frequency_cm-1": 489, "symmetry": "Au", "relative_intensity": 7, "raman_active": false, "kinetic_energy": "O 83%, P 17%", "motion": "bends P₂O₇ groups"}, {"frequency_cm-1": 491, "symmetry": "Ag", "relative_intensity": null, "raman_active": true, "kinetic_energy": "O 85%, P 15%", "motion": "bends P₂O₇ groups"}, {"frequency_cm-1": 497, "symmetry": "Ag", "relative_intensity": null, "raman_active": true, "kinetic_energy": "O 77%, P 22%", "motion": "bends P₂O₇ groups"}, {"frequency_cm-1": 500, "symmetry": "Au", "relative_intensity": 3, "raman_active": false, "kinetic_energy": "O 78%, P 20%", "motion": "bends P₂O₇ groups"}, {"frequency_cm-1": 530, "symmetry": "Ag", "relative_intensity": null, "raman_active": true, "kinetic_energy": "O 73%, P 25%", "motion": "bends P₂O₇ groups"}, {"frequency_cm-1": 537, "symmetry": "Au", "relative_intensity": 6, "raman_active": false, "kinetic_energy": "O 72%, P 26%", "motion": "bends P₂O₇ groups"}, {"frequency_cm-1": 563, "symmetry": "Au", "relative_intensity": 36, "raman_active": false, "kinetic_energy": "O 68%, P 29%", "motion": "bends P₂O₇ groups"}, {"frequency_cm-1": 569, "symmetry": "Ag", "relative_intensity": null, "raman_active": true, "kinetic_energy": "O 65%, P 32%", "motion": "bends P₂O₇ groups"}, {"frequency_cm-1": 578, "symmetry": "Au", "relative_intensity": 22, "raman_active": false, "kinetic_energy": "O 71%, P 26%", "motion": "bends P₂O₇ groups"}, {"frequency_cm-1": 586, "symmetry": "Ag", "relative_intensity": null, "raman_active": true, "kinetic_energy": "O 73%, P 24%", "motion": "bends P₂O₇ groups"}, {"frequency_cm-1": 618, "symmetry": "Au", "relative_intensity": 0, "raman_active": false, "kinetic_energy": "O 85%", "motion": "bends P₂O₇ groups"}, {"frequency_cm-1": 620, "symmetry": "Ag", "relative_intensity": null, "raman_active": true, "kinetic_energy": "O 86%", "motion": "bends P₂O₇ groups"}, {"frequency_cm-1": 752, "symmetry": "Au", "relative_intensity": 13, "raman_active": false, "kinetic_energy": "O 53%, P 47%", "motion": "stretches P–O symmetrically"}, {"frequency_cm-1": 772, "symmetry": "Ag", "relative_intensity": null, "raman_active": true, "kinetic_energy": "O 58%, P 42%", "motion": "stretches P–O symmetrically"}, {"frequency_cm-1": 903, "symmetry": "Au", "relative_intensity": 54, "raman_active": false, "kinetic_energy": "O 76%, P 24%", "motion": "stretches P–O"}, {"frequency_cm-1": 904, "symmetry": "Ag", "relative_intensity": null, "raman_active": true, "kinetic_energy": "O 78%, P 22%", "motion": "stretches P–O antisymmetrically"}, {"frequency_cm-1": 958, "symmetry": "Au", "relative_intensity": 54, "raman_active": false, "kinetic_energy": "O 80%, P 19%", "motion": "stretches P–O"}, {"frequency_cm-1": 971, "symmetry": "Ag", "relative_intensity": null, "raman_active": true, "kinetic_energy": "O 90%", "motion": "stretches P–O"}, {"frequency_cm-1": 998, "symmetry": "Au", "relative_intensity": 28, "raman_active": false, "kinetic_energy": "O 88%", "motion": "stretches P–O"}, {"frequency_cm-1": 1021, "symmetry": "Ag", "relative_intensity": null, "raman_active": true, "kinetic_energy": "O 71%, P 29%", "motion": "stretches P–O"}, {"frequency_cm-1": 1048, "symmetry": "Ag", "relative_intensity": null, "raman_active": true, "kinetic_energy": "O 71%, P 29%", "motion": "stretches P–O"}, {"frequency_cm-1": 1051, "symmetry": "Au", "relative_intensity": 5, "raman_active": false, "kinetic_energy": "O 65%, P 35%", "motion": "stretches P–O"}, {"frequency_cm-1": 1066, "symmetry": "Au", "relative_intensity": 100, "raman_active": false, "kinetic_energy": "O 62%, P 38%", "motion": "stretches P–O antisymmetrically"}, {"frequency_cm-1": 1069, "symmetry": "Ag", "relative_intensity": null, "raman_active": true, "kinetic_energy": "O 60%, P 40%", "motion": "stretches P–O antisymmetrically"}, {"frequency_cm-1": 1136, "symmetry": "Ag", "relative_intensity": null, "raman_active": true, "kinetic_energy": "O 58%, P 42%", "motion": "stretches P–O antisymmetrically"}, {"frequency_cm-1": 1138, "symmetry": "Au", "relative_intensity": 57, "raman_active": false, "kinetic_energy": "O 56%, P 44%", "motion": "stretches P–O antisymmetrically"}, {"frequency_cm-1": 1204, "symmetry": "Au", "relative_intensity": 65, "raman_active": false, "kinetic_energy": "O 57%, P 43%", "motion": "stretches P–O antisymmetrically"}, {"frequency_cm-1": 1216, "symmetry": "Ag", "relative_intensity": null, "raman_active": true, "kinetic_energy": "O 56%, P 44%", "motion": "stretches P–O antisymmetrically"}]}, "structure": {"cell": {"a": 5.296, "b": 7.297, "c": 7.599, "alpha": 101.94, "beta": 91.8, "gamma": 95.33}, "sites": [["Ba", "2i", 0.1927, 0.2777, 0.4332], ["Ni", "2i", 0.1786, 0.1244, 0.9021], ["P", "2i", 0.2953, 0.6941, 0.9], ["P", "2i", 0.3128, 0.7706, 0.2843], ["O", "2i", 0.0902, 0.8923, 0.2979], ["O", "2i", 0.1077, 0.8483, 0.9108], ["O", "2i", 0.2093, 0.5266, 0.7554], ["O", "2i", 0.2748, 0.6286, 0.0898], ["O", "2i", 0.3028, 0.652, 0.4251], ["O", "2i", 0.4321, 0.2217, 0.1076], ["O", "2i", 0.4307, 0.114, 0.7088]], "relaxed_in": "r²SCAN+U (U = 2.4 eV on Ni)", "starting_structure": "a calculated one from the Materials Project"}, "ground_state": {"method": "r²SCAN+U", "program": "dft", "energy_above_hull_meV_per_atom": 0, "magnetic_order": "antiferromagnetic"}, "notes_on_the_results": {"notes": ["The Born charges, as means over directions and each element's atoms, are 2.81 for Ba, 2.12 for Ni, 3.48 for P and −1.70 for O. A line's dipole needn't follow from the mean Born charges, since their principal values run from 1.70 to 2.60 for Ni and from −2.85 to −1.00 for O."]}, "run_times": {"this_property": ["r²SCAN+U finite-difference Γ-point phonons with their ground state (44 atoms, 18 k-points, spin-polarised): 16 min on 16 vCPUs (AMD EPYC).", "r²SCAN+U single point with Berry-phase polarisation, 67 runs (44 atoms, 3×3×3 k-mesh, spin-polarised): 24 s to 1.7 min each on 16 vCPUs, summing to 46 min.", "HSE06 single point (44 atoms, 8 k-points, spin-polarised): 80 s on 16 vCPUs (Intel Xeon).", "HSE06 DFPT permittivity and Born charges with their ground state (44 atoms, 8 k-points, further k-points of its own for the field's response, spin-polarised): 13 min on 32 vCPUs (Intel Xeon).", "Together these used 24 vCPU-hours."]}}